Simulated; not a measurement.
{"step": "Al(CH3)* → Al* + CH3*", "covered_by": "Cl*, 4 in the cell, or 4.0 a nm²", "face": "RhAl(110)", "about": "Part of a network of reactions for the thermal atomic layer deposition of RhAl on itself. The slab was cut from the crystal at rev-vdW-DF2's lattice (a = 2.990 Å), and is 6.4 Å thick, with its lowest 50% of atoms held and Al and Rh outermost. In rev-vdW-DF2 it had the lowest surface energy of 8 endings of 5 low-index faces that aren't polar, each in its smallest cell, at chemical potentials midway between those of the film's equilibria with its two neighbouring solids. In rev-vdW-DF2's tests of this slab with Cl, CO and an adatom, a finer k-mesh than the energies' moved an energy of adsorption by up to 0.04 eV (2.3%), a wider cell (where the site was the same) by 0.009 eV (0.5%), and more held layers by 0.06 eV (3.7%), where the percentages are of those energies' mean size.", "method": "Plane-wave PAW DFT in our DFT code. rev-vdW-DF2 made the structures and vibrations, from starts that learned potentials proposed, and r²SCAN+rVV10, optB88-vdW and RPBE are single points on those structures. optB88-vdW is close kin to rev-vdW-DF2, so their agreement shows little. RPBE has no dispersion, so it binds large fragments too weakly, to the slab and to each other. A star marks what is adsorbed. Energies are electronic, with no zero-point energy unless they say so. PET-MAD ran with D3 dispersion. The slab is Al32Rh32, with its lowest 32 atoms held, in a cell of 1.01 nm² by 25 Å, with a dipole correction. Its k-mesh is 2×2 shifted for structures and 3×3 for energies, which are extrapolated from a Gaussian smearing of 0.2 eV. Each energy had a search for lower electronic states. rev-vdW-DF2's also tested for a magnet, and the other methods have spin only where it found one. In a bond or a structure the slab's atoms are marked (s) and the layer's (l), and z is from the slab's highest atom under the layer alone. Atoms count as bonded within 1.22 times the sum of their covalent radii plus 0.1 Å, and hollows of different stacking aren't told apart. Wavenumbers are with the slab held still, so by the reduced mass the stretch of a bond to one of its atoms is too low, by up to about half where that atom is much the lighter. The layer is held still too, so the stretch of a heavy atom's bond to one of its light atoms can be several times too low. The layer's copies are spectators, and whatever the equation names is added to them. Every structure has that same count, which stay whole on the slab but are arranged anew, and its energy is taken against the layer alone, as its own search arranged it, which needn't be the lowest way. What is added can squeeze the spectators into the rest of a small cell, which can cost more than on a wide face at this coverage. Only a metal atom that is added, bare or in a complex, may bond to spectators, and not if one of its ligands is their like. Any other bond to one counts as another species, and so as another step. Whether such a layer would form, or last at a process's temperature, isn't tested here. Each reactant and product is at its lowest found, in a cell of its own with the whole layer.", "the_layer_alone_in_rev-vdW-DF2": {"copies_by_their_bonds": {"Cl to 1 Al and 2 Rh": 4}}, "search": "The learned potential PET-MAD began 18 scans and 40 guesses with the bonds half made, tried tops in 96 further arrangements of the spectators, and refined the lowest. DFT tried 3 of its lowest paths, and a lower one may exist. Moves between sites, of the spectators too, are taken to be faster than the step.", "known_errors": ["Against 15 barriers of small molecules on Ru, Rh, Ir and NiAl, derived from measurements (three are those of functionals that match molecular beams, one of them RPBE), the mean absolute error was 0.41 eV (46% of the mean size) in rev-vdW-DF2, 0.50 (55%) in r²SCAN+rVV10, 0.35 (39%) in optB88-vdW and 0.16 (18%) in RPBE. On average rev-vdW-DF2 put the 7 from the gas 0.56 eV (77%) too low, the 5 splittings on the surface 0.29 eV (31%) too low and the 3 recombinations 0.28 eV (22%) too high. In rev-vdW-DF2, 29 differences between them of over 0.2 eV (0.87 on average) were 58% off, and 86% had the right sign. So rev-vdW-DF2 missed our pass mark (0.2 eV and 25%, with differences under 50% off and 85% right in sign). RPBE met it. Trends between faces are barely tested. No measured case had a halogen, a precursor or a large ligand, or was on Mo or a silicide.", "In all 26 whole reactions that were checked against tabulated enthalpies (of metal halides, carbonyls and RuO₄), all four methods put the way from the gaseous precursor to the film too far uphill, by a mean 1.6 to 1.9 eV a molecule (47% to 57% of the mean size). Their spread doesn't show this error, and how it's shared among the steps is unknown.", "That check is of clean faces. Among spectators only two values were checked, water's binding among O on Ru and CO's barrier to burning among O on Rh (with 0.44 of a layer, against the measured 0.5), and the mean absolute error was 0.18 eV (20% of the mean size) in rev-vdW-DF2, 0.33 (37%) in r²SCAN+rVV10, 0.18 (21%) in optB88-vdW and 0.27 (30%) in RPBE. These are too few for a pass.", "A lower arrangement may exist. A fragment that is no step's reactant has seldom had such a start.", "Of 161 random states and tops on covered faces, a search twice as long from another seed found one lower by over 0.1 eV for 29 (18%), by 1.12 eV at most, and only a higher one for 25. It found one for 1 of the 2 that had none.", "In 14 random cases with no spin in the narrower cells, VASP's r²SCAN+rVV10 gave the saddles' heights over their two ends within 0.008 eV of this program's on average (1.0% of their mean size), and 0.04 eV at worst."], "outcome": "The top is a saddle that was converged on DFT's forces, with a negative curvature along its mode. DFT relaxations from its two sides gave the structures before and after it. Those could stop at 0.05 eV/Å, so either may be a shelf and no true minimum.", "top_above_the_reactants_eV": {"covered": {"rev-vdW-DF2": 1.77, "r²SCAN+rVV10": 1.98, "optB88-vdW": 1.78, "RPBE": 2.2, "range": "0.43 eV, 22% of their mean size (0.21 eV without RPBE)"}, "clean": {"rev-vdW-DF2": 1.46, "r²SCAN+rVV10": 1.58, "optB88-vdW": 1.47, "RPBE": 1.79}}, "top_above_the_products_eV": {"covered": {"rev-vdW-DF2": 0.34, "r²SCAN+rVV10": 0.3, "optB88-vdW": 0.31, "RPBE": 0.46, "range": "0.16 eV, 45% of their mean size (0.04 eV without RPBE)"}, "clean": {"rev-vdW-DF2": 0.58, "r²SCAN+rVV10": 0.68, "optB88-vdW": 0.5, "RPBE": 0.5}}, "reaction_energy_eV": {"covered": {"rev-vdW-DF2": 1.43, "r²SCAN+rVV10": 1.67, "optB88-vdW": 1.47, "RPBE": 1.74, "range": "0.31 eV, 20% of their mean size (0.24 eV without RPBE)", "signs": "agree"}, "clean": {"rev-vdW-DF2": 0.88, "r²SCAN+rVV10": 0.9, "optB88-vdW": 0.97, "RPBE": 1.29}}, "rise_of_the_top_from_the_clean_face_eV": {"rev-vdW-DF2": 0.39, "r²SCAN+rVV10": 0.64, "optB88-vdW": 0.31, "RPBE": 0.45, "range": "0.33 eV, 74% of their mean size (0.33 eV without RPBE)", "signs": "agree"}, "rates": {"about": "By transition-state theory, at kT/h over the highest in free energy of the top and the two sides, with no tunnelling, diffusion or count of equivalent paths. Where two fragments meet, a constant is per site, and is to be multiplied by both coverages. The adsorbate's atoms vibrate harmonically on a rigid slab, with imaginary modes and those under 50 cm⁻¹ raised to that, which understates the entropy of what is loosely bound. They leave out the layer's own vibrations and the entropy of its arrangements.", "°C": [200, 300, 400], "forward": {"rev-vdW-DF2_zero_point_change_to_the_top_eV": -0.03, "rev-vdW-DF2_prefactor_over_the_top_at_300_°C_per_s": "1.0e+12", "log10_rate_constant_per_s": {"rev-vdW-DF2": [-6.6, -3.3, -1.0], "r²SCAN+rVV10": [-8.7, -5.1, -2.6], "optB88-vdW": [-6.6, -3.4, -1.1], "RPBE": [-11.2, -7.1, -4.3], "range": [4.6, 3.8, 3.3], "range_without_RPBE": [2.1, 1.8, 1.6]}}, "backward": {"rev-vdW-DF2_zero_point_change_to_the_top_eV": -0.03, "rev-vdW-DF2_prefactor_over_the_top_at_300_°C_per_s": "3.6e+12", "log10_rate_constant_per_s": {"rev-vdW-DF2": [9.2, 9.8, 10.2], "r²SCAN+rVV10": [9.6, 10.1, 10.5], "optB88-vdW": [9.5, 10.1, 10.5], "RPBE": [7.9, 8.7, 9.3], "range": [1.7, 1.4, 1.2], "range_without_RPBE": [0.4, 0.3, 0.3]}}}, "in_rev-vdW-DF2": {"apart": {"Al(CH3)*": "Al to 2 Al and 2 Rh; Al to a spectator's Cl", "Al*": "Al to 2 Al and 2 Rh", "CH3*": "C to 1 Al and 1 Rh"}, "along_the_path": {"before": {"eV_against_the_top_on_the_structures_mesh": -1.42, "parting_Al1–C2_Å": 1.95, "bonded": "Al to 2 Al and 2 Rh"}, "top": {"eV_against_the_top_on_the_structures_mesh": 0.0, "parting_Al1–C2_Å": 2.85, "bonded": "Al to 2 Al and 2 Rh; C to 1 Al"}, "after": {"eV_against_the_top_on_the_structures_mesh": -0.14, "parting_Al1–C2_Å": 3.39, "bonded": "Al to 2 Al and 2 Rh; C to 1 Al and 1 Rh"}}, "at_the_top": {"bonds_to_the_slab_Å": {"Al1–Rh(s)": [2.37, 2.43], "Al1–Al(s)": [2.79, 2.86], "C2–Al(s)": [2.08]}, "own_bonds_Å": {"C2–H3": 1.1, "C2–H4": 1.1, "C2–H5": 1.11}, "bader_charge_e": 0.44, "bader_charges_e": {"Al1": 1.1, "C2": -0.69, "H3": -0.01, "H4": 0.01, "H5": 0.02}, "work_function_eV": {"the_layer_alone": 5.12, "with_it": 5.0}, "wavenumbers_cm-1": "70i 122 148 185 199 290 391 529 625 1145 1357 1390 2875 2930 2970", "to_the_nearest_spectators_Å": ["H4–Cl(l) 2.72", "H3–Cl(l) 2.95", "H5–Cl(l) 3.56"], "structure_Å": "Al1 0.00 0.00 1.78; C2 2.48 -1.34 2.19; H3 2.50 -0.34 2.66; H4 1.81 -2.01 2.75; H5 3.50 -1.75 2.34; Al(s) -1.73 1.28 -0.11; Al(s) 1.90 -1.27 0.19; Rh(s) 0.86 1.22 -0.14; Rh(s) -0.79 -1.20 -0.11; Cl(l) 1.10 -4.52 1.95; Cl(l) 3.29 2.43 2.03; Cl(l) 6.50 -3.64 2.05"}}, "doubts": ["Some of these results are doubtful; see the notes after them."], "notes_on_the_results": {"doubts": ["In rev-vdW-DF2 1 of 5 starts of Al* didn't stay as they were. The lowest of those bonded to a spectator, or changed or pushed off one, 1.15 eV below the given state, which may be short-lived."]}, "run_times": ["a search for a fragment's layers with the learned potential PET-MAD (80 atoms): 2,173 s on 16 vCPUs (AMD EPYC).", "anneals by molecular dynamics, and relaxations with a learned potential, and not DFT (68 atoms): 109 s on one shared H100.", "relaxations with a learned potential, and not DFT (68 atoms): 1 s on one shared H100.", "rev-vdW-DF2 relaxation of a slab in our DFT code, 4 runs (68 atoms): 37 to 44 s each on 16 vCPUs (AMD EPYC).", "rev-vdW-DF2 single point on a slab in our DFT code, with a search for lower electronic states, 4 runs (68 to 73 atoms): 18 to 470 s each on 16 vCPUs (AMD EPYC, Intel Xeon).", "a search for a fragment's poses with the learned potential PET-MAD (69 atoms): 145 s on 16 vCPUs (AMD EPYC).", "a search for a step's saddles with the learned potential PET-MAD, 2 runs (69 to 73 atoms): 373 to 700 s each on 16 vCPUs (AMD EPYC).", "a search for a fragment's poses among spectators with the learned potential PET-MAD (73 atoms): 146 s on 16 vCPUs (Intel Xeon).", "rev-vdW-DF2 search for a saddle and its ends in our DFT code, with the learned potential PET-MAD choosing the steps (73 atoms): 853 s on 16 vCPUs (AMD EPYC).", "r²SCAN+rVV10 single point on a slab in our DFT code, with a search for lower electronic states, 2 runs (68 to 73 atoms): 108 to 122 s each on 16 vCPUs (AMD EPYC).", "optB88-vdW single point on a slab in our DFT code, with a search for lower electronic states, 2 runs (68 to 73 atoms): 30 to 33 s each on 16 vCPUs (AMD EPYC).", "RPBE single point on a slab in our DFT code, with a search for lower electronic states, 2 runs (68 to 73 atoms): 25 to 34 s each on 16 vCPUs (AMD EPYC).", "rev-vdW-DF2 force constants of an adsorbate by finite differences in our DFT code (73 atoms): 958 s on 16 vCPUs (Intel Xeon)."]}